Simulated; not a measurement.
{"formula": "LiBa4CuO4(CO3)2", "space_group": "I-42m", "property": "Raman spectrum", "method": {"name": "harmonic modes at Γ, from force constants, Born charges and Raman tensors by perturbation theory in r²SCAN, with Placzek's formula for a powder's areas at 532 nm and 300 K, off resonance", "program": "The DFT code, with our own scripts for the modes, their symmetries and their areas", "known_error": "In our tests on 40 insulators, half of 110 measured Raman lines were met within 1.4%, and nine in ten within 7%; the line of largest area was the one that is measured strongest in 8 of 10 crystals (whose spectra we took from memory), and no efficiency was set against a measured one."}, "notes": ["Strongest means of largest area. Widths aren't calculated, and a narrow line may stand taller.", "Only a few kinds of bond are examined in naming a mode's motion, so it may also stretch others.", "Copper's filled 3d levels lie too high in r²SCAN, which often makes the gap far too narrow, so the electrons' response may be several times too large.", "Stability away from Γ wasn't calculated.", "The remaining notes are on the crystal's structure and ground state.", "In our tests on oxides and fluorides of Cu or Ag that is beyond divalent, the gap in r²SCAN was typically 45 to 65% narrower than HSE06's, which may itself be too wide."], "caution": "Some of these results are doubtful; see the notes after them.", "structure": {"cell": {"a": 5.761, "c": 15.256}, "sites": [["Li", "2a", 0, 0, 0], ["Ba", "8h", 0, 0.5, 0.1178], ["Cu", "2b", 0, 0, 0.5], ["C", "4e", 0, 0, 0.2262], ["O", "4e", 0, 0, 0.1409], ["O", "8i", 0.1381, 0.1381, 0.2666], ["O", "8i", 0.2269, 0.2269, 0.5015]], "relaxed_in": "r²SCAN", "starting_structure": "a calculated one from the Materials Project"}, "values": {"lines_allowed_by_symmetry": 33, "strongest_line_cm-1": 580, "strongest_line_percent_of_area": 53, "strongest_line_efficiency_1e-9_per_cm_per_sr": 630, "total_efficiency_1e-9_per_cm_per_sr": 1200, "lines": [{"frequency_cm-1": 62, "symmetry": "E", "area_percent_of_strongest": 18, "kinetic_energy_and_motion": "O 77%, Ba 19%; turns CO₃ groups"}, {"frequency_cm-1": 79, "symmetry": "E", "area_percent_of_strongest": 2, "kinetic_energy_and_motion": "Ba 60%, Li 22%"}, {"frequency_cm-1": 81, "symmetry": "E", "area_percent_of_strongest": "<1", "kinetic_energy_and_motion": "Ba 86%"}, {"frequency_cm-1": 110, "symmetry": "B1", "area_percent_of_strongest": 8, "kinetic_energy_and_motion": "Ba 88%"}, {"frequency_cm-1": 114, "symmetry": "E", "area_percent_of_strongest": "<1", "kinetic_energy_and_motion": "Ba 88%"}, {"frequency_cm-1": 138, "symmetry": "B2", "area_percent_of_strongest": "<1", "kinetic_energy_and_motion": "O 57%, Ba 26%; shifts CO₃ groups"}, {"frequency_cm-1": 145, "symmetry": "A1", "area_percent_of_strongest": 2, "kinetic_energy_and_motion": "O 82%, C 18%; shifts CO₃ groups"}, {"frequency_cm-1": 152, "symmetry": "E", "area_percent_of_strongest": "<1", "kinetic_energy_and_motion": "Ba 45%, O 26%, Cu 23%"}, {"frequency_cm-1": 166, "symmetry": "B1", "area_percent_of_strongest": 5, "kinetic_energy_and_motion": "O 88%; turns CO₃ groups"}, {"frequency_cm-1": 168, "symmetry": "A1", "area_percent_of_strongest": 8, "kinetic_energy_and_motion": "Ba 100%"}, {"frequency_cm-1": 172, "symmetry": "E", "area_percent_of_strongest": "<1", "kinetic_energy_and_motion": "O 74%; shifts CO₃ groups"}, {"frequency_cm-1": 186, "symmetry": "E", "area_percent_of_strongest": "<1", "kinetic_energy_and_motion": "O 82%"}, {"frequency_cm-1": 187, "symmetry": "B2", "area_percent_of_strongest": "<1", "kinetic_energy_and_motion": "Cu 67%, O 19%"}, {"frequency_cm-1": 201, "symmetry": "E", "area_percent_of_strongest": "<1", "kinetic_energy_and_motion": "O 82%"}, {"frequency_cm-1": 213, "symmetry": "E", "area_percent_of_strongest": "<1", "kinetic_energy_and_motion": "Li 56%, O 22%"}, {"frequency_cm-1": 237, "symmetry": "E", "area_percent_of_strongest": 17, "kinetic_energy_and_motion": "O 95%"}, {"frequency_cm-1": 242, "symmetry": "A1", "area_percent_of_strongest": "<1", "kinetic_energy_and_motion": "O 100%"}, {"frequency_cm-1": 292, "symmetry": "B2", "area_percent_of_strongest": "<1", "kinetic_energy_and_motion": "Li 86%"}, {"frequency_cm-1": 386, "symmetry": "B2", "area_percent_of_strongest": "<1", "kinetic_energy_and_motion": "O 81%"}, {"frequency_cm-1": 404, "symmetry": "E", "area_percent_of_strongest": "<1", "kinetic_energy_and_motion": "O 85%"}, {"frequency_cm-1": 458, "symmetry": "B2", "area_percent_of_strongest": 3, "kinetic_energy_and_motion": "O 100%; stretches Cu–O"}, {"frequency_cm-1": 462, "symmetry": "B1", "area_percent_of_strongest": 17, "kinetic_energy_and_motion": "O 100%"}, {"frequency_cm-1": 572, "symmetry": "E", "area_percent_of_strongest": "<1", "kinetic_energy_and_motion": "O 66%, Cu 31%; stretches Cu–O"}, {"frequency_cm-1": 580, "symmetry": "A1", "area_percent_of_strongest": 100, "kinetic_energy_and_motion": "O 100%; stretches Cu–O"}, {"frequency_cm-1": 672, "symmetry": "A1", "area_percent_of_strongest": "<1", "kinetic_energy_and_motion": "O 91%; bends CO₃ groups"}, {"frequency_cm-1": 675, "symmetry": "B2", "area_percent_of_strongest": "<1", "kinetic_energy_and_motion": "O 92%; bends CO₃ groups"}, {"frequency_cm-1": 692, "symmetry": "E", "area_percent_of_strongest": "<1", "kinetic_energy_and_motion": "O 92%; bends CO₃ groups"}, {"frequency_cm-1": 862, "symmetry": "E", "area_percent_of_strongest": "<1", "kinetic_energy_and_motion": "C 80%, O 20%; bends CO₃ groups"}, {"frequency_cm-1": 1075, "symmetry": "B2", "area_percent_of_strongest": "<1", "kinetic_energy_and_motion": "O 100%; stretches C–O symmetrically"}, {"frequency_cm-1": 1077, "symmetry": "A1", "area_percent_of_strongest": 6, "kinetic_energy_and_motion": "O 100%; stretches C–O symmetrically"}, {"frequency_cm-1": 1404, "symmetry": "A1", "area_percent_of_strongest": "<1", "kinetic_energy_and_motion": "C 73%, O 27%; stretches C–O antisymmetrically"}, {"frequency_cm-1": 1405, "symmetry": "B2", "area_percent_of_strongest": "<1", "kinetic_energy_and_motion": "C 72%, O 28%; stretches C–O antisymmetrically"}, {"frequency_cm-1": 1457, "symmetry": "E", "area_percent_of_strongest": "<1", "kinetic_energy_and_motion": "C 73%, O 27%; stretches C–O antisymmetrically"}], "optical_modes_by_where_symmetry_allows_them": {"Raman": "7A1 + 3B1", "Raman and infrared": "8B2 + 15E", "neither Raman nor infrared": "3A2"}, "mean_electronic_permittivity": 3.65}, "ground_state": {"method": "r²SCAN", "program": "dft", "energy_above_hull_meV_per_atom": 0, "magnetic_order": "none"}, "notes_on_the_results": {"notes": ["In the vibration at 580 cm⁻¹, with the largest move of an atom taken as 0.1 Å, the first-order changes of length include +0.10 Å for Cu–O (1.85 Å long) and −0.10 to 0.00 Å for Li–O (2.15 to 2.23 Å long, and changing most at 2.23).", "For the three strongest lines, the sites with at least 15% of the kinetic energy are: O3 (100%) in the A1 line at 580 cm⁻¹; O2 (71%) and Ba (19%) in the E line at 62 cm⁻¹; O3 (100%) in the B1 line at 462 cm⁻¹. An element's sites are numbered in the structure's order.", "With a least direct gap of only 1.95 eV in r²SCAN, the Raman strengths are rough, and in our test a gap of 1.2 eV gave ZnO the wrong strongest line. They grow fast as a gap narrows, so any error in the gap shows in them, and a laser of 2.33 eV that is near the real gap, or above it, gives other strengths, by resonance.", "Polar modes are given at their transverse frequencies, with only the Raman area that is scattered within about 15 cm⁻¹ of those. Their longitudinal and oblique waves scatter at other frequencies, up to 1485 cm⁻¹, and are left out of the lines, the total and the shares."]}, "run_times": {"this_property": ["r²SCAN DFPT Γ-point phonons, permittivity and Born charges with their ground state (18 atoms, 75 k-points, further k-points of its own for the field's response): 60 s on 16 vCPUs (AMD EPYC).", "r²SCAN DFPT Raman tensors and χ⁽²⁾ with their ground state (18 atoms, 4×4×4 k-mesh, further k-points of its own for the field's response): 58 s on 16 vCPUs (AMD EPYC).", "Together these used 31 vCPU-minutes."]}}